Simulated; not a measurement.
{"formula": "SrNi2Zn2", "space_group": "Fddd", "property": "optical response and colour of a metal", "method": {"name": "r²SCAN", "program": "dft", "known_error": "In our tests on 21 metals, its reflectance near 633 nm missed the measured one by 4 percentage points in the median, but by 19 to 28 in copper, TiN and AuAl₂, and in an earlier test by 38 in VN."}, "notes": ["The spectrum is that of independent particles, without local fields or spin–orbit coupling. The free electrons' damping isn't calculated, but taken as 0.1 eV. The transitions between bands are smeared by 0.1 eV, and their lifetimes, which would smooth peaks and dips, are left out.", "A reflectance is a flat surface's at normal incidence, and the colour is that of its mirror reflection in daylight. They and ε are means over polarisations. The film is free-standing and has that mean ε, and the sunlight is AM1.5G. The sphere is far smaller than the wavelength, and a value for a range is a mean over photon energy.", "The lowest plasmon is taken as the first energy at which ε₁ rises through zero with an ε₂ under 2, or under 5 if that zero is sharp. The strongest peak of energy loss can lie far higher. Over 8 eV ε₁ often grazes zero, so the plasmon can be many eV wide, and another zero could have counted. Its energy hasn't been tested against measurement."], "values": {"unscreened_plasma_energy_of_free_electrons_eV": 3.02, "least_unscreened_plasma_energy_over_polarisations_eV": 2.85, "polarisation_of_plasmon_and_onset": "along c", "lowest_plasmon_eV": 11.16, "interband_onset_eV": null, "reflectance_percent": {"450 nm": 54, "550 nm": 57, "633 nm": 58, "650 nm": 59}, "permittivity_at_633_nm": {"ε1": -5.5, "ε2": 15}, "interband_ε2": {"0.5 eV": 77, "0.75 eV": 41, "1 eV": 37, "1.25 eV": 28, "1.5 eV": 23, "2 eV": 15, "3 eV": 9.1, "5 eV": 3.7}, "plasmonic_quality_−ε1/ε2_at_633_nm": 0.35, "colour_CIELAB": {"L*": 80, "a*": 0, "b*": 2, "C*": 2}, "sunlight_absorbed_by_an_opaque_piece_percent": 39, "daylight_through_a_10_nm_film_percent": 30, "width_of_hyperbolic_range_eV": 0.0, "absorption_of_a_small_sphere_in_water_um2_per_um3": {"400 to 700 nm": 21, "700 to 1350 nm": 5.2}, "mean_interband_ε2_from_800_to_2500_nm": 37}, "structure": {"origin_choice": 2, "cell": {"a": 5.487, "b": 10.312, "c": 12.752}, "sites": [["Sr", "8a", 0.125, 0.125, 0.125], ["Ni", "16g", 0.125, 0.125, 0.5184], ["Zn", "16f", 0.125, 0.4353, 0.125]], "relaxed_in": "r²SCAN", "starting_structure": "a calculated one from the Alexandria database"}, "ground_state": {"method": "r²SCAN", "program": "dft", "energy_above_hull_meV_per_atom": 85, "magnetic_order": "none"}, "notes_on_the_results": {"notes": ["The free electrons' plasma energy is 3.02 eV (2.8 along a, 3.0 along b and 3.2 along c). The plasmon is given for light polarised along c, where the crystal conducts best. That polarisation's ε₁ first rises through zero at 5.91 eV, but with an ε₂ of 2.6 that is too damped to count as a plasmon. With such a loss a zero counts only if its width is under a fifth of its energy, and this one's width is 4.29 eV. The lowest zero that is sharp, or has little loss, is the plasmon at 11.16 eV.", "For light polarised along c, the ε₂ of the transitions between bands is already over 1 at 0.3 eV, the lowest energy that is looked at, so no onset is given. A clear window, in which it stays under 1 just above the plasmon, is looked for only where the plasmon lies under 5 eV.", "At 633 nm, by axis, ε is −0.58 + 15i along a, −4.3 + 17i along b and −11 + 14i along c. Depending on the polarisation, it reflects 50% along a, 56% along b and 68% along c, a contrast of 18 points.", "Between 0.5 and 5 eV, a small sphere of it in water absorbs with its most prominent peak at 4.95 eV, where its cross-section for each volume is 116 μm² per μm³ and ε is −1.6 + 2.6i for the polarisation that absorbs most. The sphere's plasmon needs ε₁ near −3.5 and a small ε₂.", "From 5.91 eV to 7.03 eV, ε₁ is negative for one polarisation and positive for another, and that is the widest of several such stretches. But to count as hyperbolic it has to be larger in size than ε₂ in both, and no such range is 0.05 eV wide. Within that stretch it comes nearest at 6.34 eV, where ε is −0.48 + 3.0i along a, −0.05 + 2.7i along b and 0.46 + 2.8i along c."]}, "run_times": {"this_property": ["r²SCAN single point with independent-particle optics (10 atoms, 8×8×8 k-mesh, 156 bands, k·p interpolation between the k-points): 4.8 min on 4 vCPUs (Intel Xeon)."]}}